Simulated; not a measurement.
{"step": "Ni(CO)4* → Ni(CO)3* + CO*", "covered_by": "CO*, 4 in the cell, or 3.8 a nm²", "face": "δ-Ni₂Si(100)", "about": "Part of a network of reactions for the thermal atomic layer deposition of Ni2Si on itself. The slab was cut from the crystal at rev-vdW-DF2's lattice (a = 5.016, b = 3.715, c = 7.040 Å), and is 6.9 Å thick, with its lowest 44% of atoms held and Ni outermost. In rev-vdW-DF2 it had the lowest surface energy, by only 1 to 3%, of 57 endings of 9 low-index faces that aren't polar, each in its smallest cell, at chemical potentials midway between those of the film's equilibria with its two neighbouring solids. In rev-vdW-DF2's tests of this slab with Cl, CO and an adatom, a finer k-mesh than the energies' moved an energy of adsorption by up to 0.007 eV (0.5%), a wider cell (where the site was the same) by 0.009 eV (0.7%), and more held layers by 0.07 eV (5.0%), where the percentages are of those energies' mean size. The film is taken to be this form of the crystal, though it may grow in another, or be amorphous.", "method": "Plane-wave PAW DFT in our DFT code. rev-vdW-DF2 made the structures and vibrations, from starts that learned potentials proposed, and r²SCAN+rVV10, optB88-vdW and RPBE are single points on those structures. optB88-vdW is close kin to rev-vdW-DF2, so their agreement shows little. RPBE has no dispersion, so it binds large fragments too weakly, to the slab and to each other. A star marks what is adsorbed. Energies are electronic, with no zero-point energy unless they say so. PET-MAD ran with D3 dispersion. The slab is Ni48Si24, with its lowest 32 atoms held, in a cell of 1.05 nm² by 25 Å, with a dipole correction. Its k-mesh is 2×2 shifted for structures and 3×3 for energies, which are extrapolated from a Gaussian smearing of 0.2 eV. Each energy had a search for lower electronic states. rev-vdW-DF2's also tested for a magnet, and the other methods have spin only where it found one. In a bond or a structure the slab's atoms are marked (s) and the layer's (l), and z is from the slab's highest atom under the layer alone. Atoms count as bonded within 1.22 times the sum of their covalent radii plus 0.1 Å, and hollows of different stacking aren't told apart. Wavenumbers are with the slab held still, so by the reduced mass the stretch of a bond to one of its atoms is too low, by up to about half where that atom is much the lighter. The layer is held still too, so the stretch of a heavy atom's bond to one of its light atoms can be several times too low. The layer's copies are spectators, and whatever the equation names is added to them. Every structure has that same count, which stay whole on the slab but are arranged anew, and its energy is taken against the layer alone, as its own search arranged it, which needn't be the lowest way. What is added can squeeze the spectators into the rest of a small cell, which can cost more than on a wide face at this coverage. Only a metal atom that is added, bare or in a complex, may bond to spectators, and not if one of its ligands is their like. Any other bond to one counts as another species, and so as another step. Whether such a layer would form, or last at a process's temperature, isn't tested here. Each reactant and product is at its lowest found, in a cell of its own with the whole layer. But Ni(CO)4* was sought by landing the free molecule, so a lower form may lie behind a barrier. A path may pass through such a form, and the values still count from the given one.", "the_layer_alone_in_rev-vdW-DF2": {"copies_by_their_bonds": {"C to 1 Ni": 4}}, "search": "The learned potential PET-MAD began 18 scans and 40 guesses with the bonds half made, tried tops in 80 further arrangements of the spectators, and refined the lowest. DFT tried 3 of its lowest paths, and a lower one may exist. Moves between sites, of the spectators too, are taken to be faster than the step.", "known_errors": ["Against 15 barriers of small molecules on Ru, Rh, Ir and NiAl, derived from measurements (three are those of functionals that match molecular beams, one of them RPBE), the mean absolute error was 0.41 eV (46% of the mean size) in rev-vdW-DF2, 0.50 (55%) in r²SCAN+rVV10, 0.35 (39%) in optB88-vdW and 0.16 (18%) in RPBE. On average rev-vdW-DF2 put the 7 from the gas 0.56 eV (77%) too low, the 5 splittings on the surface 0.29 eV (31%) too low and the 3 recombinations 0.28 eV (22%) too high. In rev-vdW-DF2, 29 differences between them of over 0.2 eV (0.87 on average) were 58% off, and 86% had the right sign. So rev-vdW-DF2 missed our pass mark (0.2 eV and 25%, with differences under 50% off and 85% right in sign). RPBE met it. Trends between faces are barely tested. No measured case had a halogen, a precursor or a large ligand, or was on Mo or a silicide.", "In all 26 whole reactions that were checked against tabulated enthalpies (of metal halides, carbonyls and RuO₄), all four methods put the way from the gaseous precursor to the film too far uphill, by a mean 1.6 to 1.9 eV a molecule (47% to 57% of the mean size). Their spread doesn't show this error, and how it's shared among the steps is unknown.", "That check is of clean faces. Among spectators only two values were checked, water's binding among O on Ru and CO's barrier to burning among O on Rh (with 0.44 of a layer, against the measured 0.5), and the mean absolute error was 0.18 eV (20% of the mean size) in rev-vdW-DF2, 0.33 (37%) in r²SCAN+rVV10, 0.18 (21%) in optB88-vdW and 0.27 (30%) in RPBE. These are too few for a pass.", "A lower arrangement may exist. A fragment that is no step's reactant has seldom had such a start.", "Of 161 random states and tops on covered faces, a search twice as long from another seed found one lower by over 0.1 eV for 29 (18%), by 1.12 eV at most, and only a higher one for 25. It found one for 1 of the 2 that had none.", "In 14 random cases with no spin in the narrower cells, VASP's r²SCAN+rVV10 gave the saddles' heights over their two ends within 0.008 eV of this program's on average (1.0% of their mean size), and 0.04 eV at worst."], "outcome": "On the lowest proposed path DFT couldn't converge this step's saddle, so the barrier is only an estimate, which may be too high or too low. The top is no stationary point: DFT relaxed it with its reacting coordinates held where PET-MAD's path was highest, and with springs on any other bond within the adsorbate that was about to part. ", "entrance": "PET-MAD pressed the molecule through the layer onto the slab and lifted it off in several ways, and DFT relaxed only the highest point of the lowest one or two, with the height of its centre held and springs that keep its bonds from stretching far, which can raise it. A point whose layer then moved by over 0.8 Å is passed over, so the easiest way in may be lower. It lay 5.8 Å from the slab, and at -0.13 eV against the free molecule in rev-vdW-DF2. So no clear barrier over the gas was seen, but the potential may hide one further in.", "in_rev-vdW-DF2": {"apart": {"Ni(CO)4*": "Ni to 2 Ni; C to 1 Ni (×2)"}, "at_the_top": {"bonds_to_the_slab_Å": {"Ni1–Ni(s)": [2.49, 2.6], "Ni1–Si(s)": [2.74], "C4–Ni(s)": [1.77], "C6–Ni(s)": [1.87]}, "own_bonds_Å": {"Ni1–C2": 1.81, "C2–O3": 1.15, "C4–O5": 1.16, "Ni1–C6": 1.94, "C6–O7": 1.17, "Ni1–C8": 1.81, "C8–O9": 1.15}, "bader_charge_e": -0.35, "bader_charges_e": {"Ni1": 0.46, "C2": 0.99, "O3": -1.08, "C4": 0.86, "O5": -1.09, "C6": 0.79, "O7": -1.09, "C8": 0.94, "O9": -1.11}, "work_function_eV": {"the_layer_alone": 5.56, "with_it": 5.67}, "wavenumbers_cm-1": "25i 36 48 57 63 79 83 104 120 138 228 297 320 325 368 374 378 396 424 434 452 477 486 1842 1946 2002 2057", "to_the_nearest_spectators_Å": ["C8–C(l) 3.15", "O7–C(l) 3.18", "O7–C(l) 3.22"], "structure_Å": "Ni1 0.00 0.00 1.88; C2 0.45 -0.81 3.43; O3 0.74 -1.24 4.46; C4 -1.28 -2.10 1.71; O5 -1.85 -2.54 2.62; C6 1.86 0.35 1.44; O7 2.81 0.50 2.11; C8 -0.73 1.60 2.31; O9 -0.99 2.64 2.71; Si(s) -1.11 0.50 -0.57; Ni(s) 1.19 0.17 -0.30; Ni(s) -0.69 -1.73 0.08; C(l) -3.72 0.79 1.73; C(l) 4.15 -2.29 1.40; C(l) 4.08 3.45 1.74"}}, "notes": ["On the clean face's lowest proposed path DFT found no saddle, as it only falls towards the products, so there is no top to compare."], "doubts": ["Some of these results are doubtful; see the notes after them."], "notes_on_the_results": {"doubts": ["On PET-MAD 19 of 56 starts of Ni(CO)4* broke up, so it may split where it reaches the slab, as most of those starts put it in a ready hole in the layer. Its state is only the lowest that stayed whole.", "In rev-vdW-DF2 2 of 5 starts of Ni(CO)4* on the clean face didn't stay as they were. The lowest of those became Ni(CO)3* + CO*, 1.31 eV below the given state, which may be short-lived.", "On PET-MAD 45 of 112 starts of Ni(CO)4* on the clean face broke up, so it may split as it lands. Its state is only the lowest that stayed whole.", "Another path has a saddle in rev-vdW-DF2, at +0.89 eV from this top."]}, "run_times": ["a search for a fragment's layers with the learned potential PET-MAD (112 atoms): 4,357 s on 16 vCPUs (AMD EPYC).", "anneals by molecular dynamics, and relaxations with a learned potential, and not DFT (80 atoms): 144 s on one shared H100.", "relaxations with a learned potential, and not DFT (80 atoms): 2 s on one shared H100.", "rev-vdW-DF2 relaxation of a slab in our DFT code, 5 runs (80 atoms): 96 to 360 s each on 16 vCPUs (AMD EPYC, Intel Xeon).", "rev-vdW-DF2 single point on a slab in our DFT code, with a search for lower electronic states, 4 runs (80 to 89 atoms): 25 to 592 s each on 16 vCPUs (AMD EPYC, Intel Xeon).", "a search for a fragment's poses with the learned potential PET-MAD (81 atoms): 2,002 s on 16 vCPUs (AMD EPYC).", "a search for a step's saddles with the learned potential PET-MAD, 2 runs (81 to 89 atoms): 2,700 to 3,986 s each on 16 vCPUs (Intel Xeon).", "a search for a fragment's poses among spectators with the learned potential PET-MAD (89 atoms): 1,636 s on 16 vCPUs (Intel Xeon).", "rev-vdW-DF2 search for a saddle and its ends in our DFT code, with the learned potential PET-MAD choosing the steps (89 atoms): 3,107 s on 16 vCPUs (Intel Xeon).", "r²SCAN+rVV10 single point on a slab in our DFT code, with a search for lower electronic states, 2 runs (80 to 89 atoms): 125 to 339 s each on 16 vCPUs (AMD EPYC, Intel Xeon).", "optB88-vdW single point on a slab in our DFT code, with a search for lower electronic states, 2 runs (80 to 89 atoms): 62 to 125 s each on 16 vCPUs (Intel Xeon).", "RPBE single point on a slab in our DFT code, with a search for lower electronic states, 2 runs (80 to 89 atoms): 43 to 59 s each on 16 vCPUs (AMD EPYC, Intel Xeon).", "rev-vdW-DF2 force constants of an adsorbate by finite differences in our DFT code, 2 runs (89 atoms): 389 to 818 s each on 16 vCPUs (Intel Xeon)."]}